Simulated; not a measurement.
{"series": "Mo(CO)6* → Mo(CO)5* + CO* on Mo(321)", "what_changes": "the layer that covers the face", "about": "These values are gathered from the members' own records, and the series may have further members that aren't given here. A pair of members is compared in the methods that have both. The methods disagree on it if two put it in opposite orders, each by more than any stated margin, and it's otherwise too close to tell if one is within that margin. Signs are counted likewise. A percentage is null where the mean size is within the margin. Agreement between methods doesn't show that they're right.", "quantities": [{"quantity": "the top above the free molecule, in eV", "methods_and_checks": ["Plane-wave PAW DFT. rev-vdW-DF2 made the structures and vibrations, from starts that learned potentials proposed, and r²SCAN+rVV10, optB88-vdW and RPBE are single points on those structures. optB88-vdW is close kin to rev-vdW-DF2, so their agreement shows little. RPBE has no dispersion, so it binds large fragments too weakly, to the slab and to each other. A star marks what is adsorbed. Energies are electronic, with no zero-point energy unless they say so. PET-MAD ran with D3 dispersion. A covered cell keeps its whole layer, and no barrier to getting through that is counted. Against 15 barriers of small molecules on Ru, Rh, Ir and NiAl, derived from measurements (three are those of functionals that match molecular beams, one of them RPBE), the mean absolute error was 0.41 eV (46% of the mean size) in rev-vdW-DF2, 0.50 (55%) in r²SCAN+rVV10, 0.35 (39%) in optB88-vdW and 0.16 (18%) in RPBE. On average rev-vdW-DF2 put the 7 from the gas 0.56 eV (77%) too low, the 5 splittings on the surface 0.29 eV (31%) too low and the 3 recombinations 0.28 eV (22%) too high. In rev-vdW-DF2, 29 differences between them of over 0.2 eV (0.87 on average) were 58% off, and 86% had the right sign. So rev-vdW-DF2 missed our pass mark (0.2 eV and 25%, with differences under 50% off and 85% right in sign). RPBE met it. Trends between faces are barely tested. No measured case had a halogen, a precursor or a large ligand, or was on Mo or a silicide. That check is of clean faces. Among spectators only two values were checked, water's binding among O on Ru and CO's barrier to burning among O on Rh (with 0.44 of a layer, against the measured 0.5), and the mean absolute error was 0.18 eV (20% of the mean size) in rev-vdW-DF2, 0.33 (37%) in r²SCAN+rVV10, 0.18 (21%) in optB88-vdW and 0.27 (30%) in RPBE. These are too few for a pass."], "members": [{"member": "none", "rev-vdW-DF2": -5.33, "r²SCAN+rVV10": -5.97, "optB88-vdW": -4.92, "RPBE": -2.39}, {"member": "CO*, 11 in the cell, or 6.6 a nm²", "note": "On the lowest proposed path DFT found no saddle, and its start relaxed straight to the products. Its own record lists doubts.", "rev-vdW-DF2": -3.74, "r²SCAN+rVV10": -4.12, "optB88-vdW": -3.44, "RPBE": -0.64}, {"member": "H*, 18 in the cell, or 10.8 a nm²", "note": "Its own record lists doubts.", "rev-vdW-DF2": -3.61, "r²SCAN+rVV10": -4.12, "optB88-vdW": -3.04, "RPBE": -0.39}, {"member": "NH*, 18 in the cell, or 10.8 a nm²", "note": "On the lowest proposed path DFT couldn't converge this step's saddle, so the barrier is only an estimate, which may be too high or too low. Its own record lists doubts.", "rev-vdW-DF2": -1.23, "r²SCAN+rVV10": -1.54, "optB88-vdW": -1.35, "RPBE": 0.55}, {"member": "O*, 18 in the cell, or 10.8 a nm²", "note": "Its own record lists doubts. ", "rev-vdW-DF2": -0.29, "r²SCAN+rVV10": -0.63, "optB88-vdW": -0.01, "RPBE": 2.88}], "agreement": {"margin": 0.05, "all methods but RPBE": {"on_each_member's_sign": {"agree": 4, "disagree": 0, "too_close_to_tell": 1}, "on_each_pair's_order": {"agree": 9, "disagree": 0, "too_close_to_tell": 1}}, "all methods": {"on_each_member's_sign": {"agree": 3, "disagree": 2}, "on_each_pair's_order": {"agree": 9, "disagree": 0, "too_close_to_tell": 1}}, "r²SCAN+rVV10 against rev-vdW-DF2": {"on_each_member's_sign": {"agree": 5, "disagree": 0}, "on_each_pair's_order": {"agree": 9, "disagree": 0, "too_close_to_tell": 1}, "mean_difference": -0.436, "mean_absolute_difference_as_percent_of_the_mean_size": 15.4, "mean_absolute_difference_in_changes_between_members_as_percent_of_their_mean_size": 6.6}, "optB88-vdW against rev-vdW-DF2": {"on_each_member's_sign": {"agree": 4, "disagree": 0, "too_close_to_tell": 1}, "on_each_pair's_order": {"agree": 10, "disagree": 0}, "mean_difference": 0.288, "mean_absolute_difference_as_percent_of_the_mean_size": 11.8, "mean_absolute_difference_in_changes_between_members_as_percent_of_their_mean_size": 12.0}, "RPBE against rev-vdW-DF2": {"on_each_member's_sign": {"agree": 3, "disagree": 2}, "on_each_pair's_order": {"agree": 10, "disagree": 0}, "mean_difference": 2.84, "mean_absolute_difference_as_percent_of_the_mean_size": 100.1, "mean_absolute_difference_in_changes_between_members_as_percent_of_their_mean_size": 24.7}}}]}